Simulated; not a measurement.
{"material": "amorphous SiO₂/largely crystalline HfO₂ with an oxide layer of 75% Th and 25% Mg", "family": "dipole layers between amorphous silica and largely crystalline hafnia", "design": {"dopant": "Th", "codopant": "Mg", "share": 25}, "added_cations_1e14_per_cm2": {"Mg": 1.81, "Th": 5.44}, "method": "Learned potentials made this structure. NEP89 quenched the two films, and PET-MAD relaxed them, and then, with every mass set to 25 u, melted the middle of the stack at 5000 K, held it at 3200 K for 4.5 ps, cooled it to 1400 K in 9 ps and then to 100 K, and relaxed it. r²SCAN at 500 eV (PAW, Γ point, dipole correction) then relaxed it for up to 12 steps, towards 0.12 eV/Å. Atoms tagged 0 stayed where the potentials put them, and those tagged 2 moved as one body. The undoped stacks' and crystalline oxides' values were calculated beforehand in the DFT code, with the same PAW files. A threshold shift is the vacuum step of a blank, which is the same stack with a layer of HfO₂, less this stack's.", "check_against_measurements": "This method missed its check: for six elements, differences between mean shifts were 0.32 V off, where 0.25 was allowed and predicting no change gives 0.44. That supports a large change's direction, and not its size. The other quantities are unchecked. No measured shift was compared for Th.", "limits": "There is no silicon channel, gate metal or fixed charge, and the layer was put at the interface by hand. The potentials have no explicit long-range electrostatics. PET-MAD's energies favour large dipoles more than r²SCAN's do, so it probably exaggerates differences between layers. The slab's free faces can set its gap. The melt's height is fixed by an assumed volume for each oxide, which the added thickness mostly repeats.", "note": "This is one small glass. Its step scatters from glass to glass by 0.6 to 1.2 V, depending on the layer, so only the mean of many is a prediction. A state's shares are as the DFT code divides it among the atoms, and another division would give other shares.", "zero_of_the_shifts": "The blank only adds HfO₂ to HfO₂, which should shift nothing, yet its vacuum step lies 0.26 ± 0.05 V from that of the stack with no layer, for an unknown cause. So the zero of these shifts is unsure by about that much, and those from the blank were mostly more negative than the measured ones.", "threshold_shift_of_all_cells_V": {"mean": -0.426, "standard_error": 0.066, "cells": 126, "mean_from_the_stack_with_no_layer": -0.151}, "r2SCAN": {"vacuum_step_hafnia_less_silica_eV": -1.084, "slab_gap_eV": 4.084, "highest_filled_state_shares": {"O": 0.93, "Si": 0.01, "Hf": 0.01, "Mg": 0.0, "Th": 0.05}, "lowest_empty_state_shares": {"O": 0.4, "Si": 0.0, "Hf": 0.6, "Mg": 0.0, "Th": 0.0}, "threshold_shift_V": -0.919, "largest_force_left_eV_per_angstrom": 0.086, "dopants": {"Mg": {"effective_coordination_number": 3.69, "oxygen_bond_angstrom": 2.028, "share_of_its_oxygens_on_Si": 0.86, "share_of_its_oxygens_on_Hf": 0.43}, "Th": {"effective_coordination_number": 5.6, "oxygen_bond_angstrom": 2.345, "share_of_its_oxygens_on_Si": 0.61, "share_of_its_oxygens_on_Hf": 0.48}}, "Si_O_Si_bridges": 37, "oxygens_on_one_Si": 22, "O_O_bonds": 0}, "structure_from_the_learned_potentials": {"cell_angstrom": [10.5, 10.5, 30.0], "elements": "O O Si O Si Si Si O O O O Si O O O O O O O Si O Si O Si O Si Si O O Si O Si O O O O O Si O O Si O Si Si O O Si O O O O Si Si O O O Si O Si O O O O O O O O Si O Si Si O Hf O O Hf O Hf O O Hf O Hf O O O O O Hf Hf O O Hf O O O O Hf O O Hf O O O O O O O Hf Hf O O O O Hf O Hf O Hf Hf O O Hf Hf Hf O O Hf O O Hf O Hf O O O O Hf O Hf O O O O O O Mg O O Th O O O O Th Mg O O O O Th O Th O Th Th", "tags": "0111000110110110100101010110110110111100010001011111101100011000100111012211111112222121122112112121121111221221212222211222112122222111221121211111111111111111111111", "positions_angstrom": [[1.367, 3.552, 9.161], [1.132, 0.471, 11.417], [6.85, 4.877, 9.684], [0.138, 2.801, 12.276], [2.68, 0.043, 7.366], [1.785, 3.06, 7.665], [7.221, 2.867, 6.05], [5.174, 0.451, 15.51], [6.34, 9.327, 11.387], [1.906, 1.447, 7.598], [6.066, 8.579, 16.407], [3.792, 6.909, 11.918], [5.672, 4.278, 8.753], [8.974, 6.526, 14.942], [7.625, 7.484, 12.576], [3.459, 10.0, 8.712], [3.964, 6.166, 17.466], [0.466, 3.497, 6.74], [2.461, 7.602, 8.692], [3.044, 4.986, 18.06], [6.526, 1.433, 5.649], [3.784, 3.862, 12.087], [8.234, 2.994, 7.402], [7.476, 10.228, 10.641], [9.153, 5.465, 6.672], [6.29, 8.418, 12.694], [6.812, 2.624, 11.669], [6.089, 9.77, 6.883], [9.995, 1.498, 9.714], [6.34, 9.878, 15.49], [8.081, 5.749, 8.991], [10.432, 0.082, 10.329], [7.515, 3.572, 10.45], [5.876, 3.805, 6.263], [0.794, 5.585, 11.187], [3.87, 5.349, 11.399], [5.028, 7.446, 12.858], [1.49, 1.877, 12.162], [10.291, 7.312, 7.985], [7.688, 7.738, 7.46], [4.943, 3.433, 7.574], [7.444, 2.744, 13.133], [8.811, 6.591, 7.793], [9.366, 3.856, 6.52], [3.839, 0.305, 6.218], [3.769, 8.072, 10.791], [5.399, 0.698, 6.615], [0.502, 2.966, 15.251], [8.806, 5.217, 12.04], [6.436, 5.836, 10.925], [2.662, 2.835, 11.499], [0.991, 6.37, 12.58], [7.353, 5.891, 12.293], [5.242, 8.067, 8.673], [6.942, 1.206, 10.951], [1.826, 4.554, 16.987], [3.756, 8.474, 9.244], [8.5, 3.417, 5.13], [6.584, 8.789, 8.05], [2.198, 1.388, 16.273], [5.259, 3.138, 11.861], [1.533, 9.385, 7.07], [3.312, 3.668, 7.363], [7.314, 9.8, 9.099], [0.08, 7.688, 12.797], [0.505, 9.265, 9.462], [5.182, 1.82, 7.805], [8.207, 0.746, 17.254], [9.721, 1.38, 17.291], [1.193, 1.456, 15.007], [1.046, 8.33, 8.248], [9.032, 10.004, 11.112], [8.439, 9.482, 23.335], [4.941, 0.417, 24.862], [7.01, 1.804, 17.568], [10.43, 3.463, 17.356], [1.696, 9.191, 21.227], [2.911, 7.123, 20.867], [8.656, 6.634, 20.303], [5.066, 10.151, 18.547], [0.103, 1.848, 20.892], [10.186, 5.35, 23.054], [1.434, 4.231, 23.339], [3.189, 0.094, 23.051], [3.187, 5.341, 23.044], [2.549, 0.472, 18.603], [10.189, 0.099, 23.043], [5.35, 3.394, 16.062], [10.125, 5.131, 20.285], [6.689, 6.817, 24.436], [1.437, 0.416, 24.864], [0.797, 5.31, 13.83], [4.492, 8.153, 17.691], [1.434, 2.858, 24.813], [2.73, 5.368, 19.634], [6.486, 7.996, 19.17], [4.934, 2.859, 24.817], [6.846, 3.985, 17.218], [3.186, 2.815, 22.857], [0.319, 0.105, 15.005], [6.674, 3.036, 20.717], [8.436, 5.67, 24.87], [5.129, 9.603, 21.199], [1.273, 3.991, 21.266], [0.828, 6.712, 20.806], [2.038, 1.514, 20.905], [10.187, 8.073, 22.856], [6.688, 8.071, 22.852], [6.743, 7.213, 20.947], [10.188, 6.82, 24.441], [4.938, 5.668, 24.858], [3.336, 8.375, 19.435], [10.189, 2.823, 22.856], [10.447, 3.06, 19.328], [3.189, 6.814, 24.432], [3.188, 8.067, 22.848], [10.19, 1.566, 24.437], [6.69, 0.098, 23.045], [6.689, 1.564, 24.441], [3.215, 3.262, 20.564], [10.268, 0.103, 20.15], [8.439, 0.416, 24.863], [1.438, 9.481, 23.334], [3.188, 1.564, 24.441], [10.219, 8.578, 20.628], [6.622, 4.144, 19.134], [8.438, 8.111, 24.809], [3.381, 10.422, 20.316], [4.937, 8.109, 24.806], [8.44, 2.858, 24.811], [4.938, 4.226, 23.338], [6.689, 5.346, 23.047], [8.438, 4.233, 23.341], [3.617, 3.47, 18.456], [4.575, 1.689, 20.199], [8.704, 3.771, 16.358], [1.44, 8.11, 24.807], [4.939, 9.48, 23.335], [4.911, 4.013, 21.295], [6.718, 10.131, 19.825], [1.44, 5.669, 24.865], [9.887, 5.274, 18.271], [6.683, 2.819, 22.86], [2.492, 6.969, 12.829], [7.045, 5.924, 17.031], [4.875, 6.667, 21.09], [5.632, 3.682, 14.143], [10.448, 8.267, 18.724], [2.05, 1.576, 13.642], [4.32, 1.485, 17.303], [8.064, 9.956, 18.26], [8.51, 4.033, 21.217], [6.763, 5.204, 13.61], [6.687, 9.324, 13.968], [1.013, 9.87, 17.35], [2.114, 4.346, 14.914], [7.84, 0.028, 15.779], [2.97, 8.934, 16.768], [9.88, 8.543, 16.312], [7.536, 1.32, 20.419], [9.157, 4.417, 14.177], [3.683, 4.034, 13.698], [10.13, 3.822, 10.371], [8.153, 9.083, 21.127], [8.489, 7.312, 17.695], [9.348, 8.639, 14.234]]}, "structure_after_r2SCAN": {"cell_angstrom": [10.5, 10.5, 30.0], "elements": "O O Si O Si Si Si O O O O Si O O O O O O O Si O Si O Si O Si Si O O Si O Si O O O O O Si O O Si O Si Si O O Si O O O O Si Si O O O Si O Si O O O O O O O O Si O Si Si O Hf O O Hf O Hf O O Hf O Hf O O O O O Hf Hf O O Hf O O O O Hf O O Hf O O O O O O O Hf Hf O O O O Hf O Hf O Hf Hf O O Hf Hf Hf O O Hf O O Hf O Hf O O O O Hf O Hf O O O O O O Mg O O Th O O O O Th Mg O O O O Th O Th O Th Th", "tags": "0111000110110110100101010110110110111100010001011111101100011000100111012211111112222121122112112121121111221221212222211222112122222111221121211111111111111111111111", "positions_angstrom": [[1.367, 3.552, 9.161], [1.172, 0.365, 11.46], [6.89, 4.806, 9.691], [0.2, 2.636, 12.426], [2.68, 0.043, 7.366], [1.785, 3.06, 7.665], [7.221, 2.867, 6.05], [5.254, -0.002, 15.649], [6.453, 9.175, 11.423], [1.906, 1.447, 7.598], [6.218, 8.118, 16.452], [3.829, 6.806, 11.918], [5.672, 4.278, 8.753], [9.046, 6.219, 15.102], [7.718, 7.282, 12.618], [3.459, 10.0, 8.712], [4.143, 5.652, 17.597], [0.466, 3.497, 6.74], [2.461, 7.602, 8.692], [3.222, 4.478, 18.195], [6.526, 1.433, 5.649], [3.836, 3.747, 12.14], [8.234, 2.994, 7.402], [7.51, 10.142, 10.66], [9.153, 5.465, 6.672], [6.392, 8.23, 12.7], [6.847, 2.53, 11.656], [6.089, 9.77, 6.883], [10.04, 1.457, 9.784], [6.44, 9.457, 15.581], [8.081, 5.749, 8.991], [10.461, 0.03, 10.38], [7.543, 3.467, 10.41], [5.876, 3.805, 6.263], [0.916, 5.354, 11.354], [3.906, 5.229, 11.438], [5.096, 7.311, 12.824], [1.555, 1.727, 12.275], [10.291, 7.312, 7.985], [7.688, 7.738, 7.46], [4.943, 3.433, 7.574], [7.536, 2.606, 13.099], [8.811, 6.591, 7.793], [9.366, 3.856, 6.52], [3.839, 0.305, 6.218], [3.771, 7.978, 10.783], [5.399, 0.698, 6.615], [0.653, 2.599, 15.367], [8.863, 5.004, 12.138], [6.506, 5.692, 10.99], [2.696, 2.705, 11.593], [1.104, 6.149, 12.738], [7.413, 5.693, 12.372], [5.242, 8.067, 8.673], [6.927, 1.098, 10.962], [1.988, 4.094, 17.134], [3.756, 8.474, 9.244], [8.5, 3.417, 5.13], [6.584, 8.789, 8.05], [2.314, 0.919, 16.363], [5.3, 3.031, 11.854], [1.533, 9.385, 7.07], [3.312, 3.668, 7.363], [7.314, 9.8, 9.099], [0.126, 7.419, 12.913], [0.505, 9.265, 9.462], [5.182, 1.82, 7.805], [8.327, 0.294, 17.372], [9.832, 0.936, 17.389], [1.324, 1.082, 15.09], [1.046, 8.33, 8.248], [9.064, 9.938, 11.126], [8.662, 8.873, 23.468], [5.164, -0.191, 24.995], [7.123, 1.342, 17.675], [10.566, 3.006, 17.447], [1.91, 8.624, 21.355], [3.136, 6.565, 20.981], [8.856, 6.039, 20.49], [5.234, 9.607, 18.657], [0.311, 1.331, 20.986], [10.409, 4.741, 23.186], [1.657, 3.622, 23.472], [3.412, -0.515, 23.183], [3.41, 4.732, 23.177], [2.712, -0.07, 18.714], [10.412, -0.51, 23.175], [5.485, 2.986, 16.137], [10.343, 4.597, 20.397], [6.911, 6.208, 24.568], [1.659, -0.193, 24.996], [0.924, 5.085, 13.991], [4.645, 7.648, 17.764], [1.657, 2.249, 24.946], [2.924, 4.829, 19.775], [6.742, 7.46, 19.268], [5.156, 2.251, 24.95], [6.976, 3.52, 17.316], [3.409, 2.207, 22.99], [0.418, -0.247, 15.01], [6.927, 2.512, 20.834], [8.658, 5.061, 25.002], [5.328, 9.043, 21.323], [1.477, 3.422, 21.397], [1.031, 6.177, 20.9], [2.234, 0.958, 21.037], [10.41, 7.464, 22.989], [6.91, 7.462, 22.985], [6.965, 6.66, 21.048], [10.411, 6.211, 24.574], [5.161, 5.059, 24.991], [3.55, 7.817, 19.551], [10.412, 2.214, 22.988], [10.698, 2.548, 19.406], [3.412, 6.206, 24.564], [3.411, 7.458, 22.981], [10.412, 0.957, 24.57], [6.912, -0.51, 23.178], [6.912, 0.955, 24.573], [3.426, 2.697, 20.69], [10.498, -0.423, 20.247], [8.662, -0.192, 24.996], [1.661, 8.872, 23.467], [3.411, 0.956, 24.574], [10.43, 8.043, 20.75], [6.839, 3.622, 19.256], [8.66, 7.503, 24.941], [3.567, 9.862, 20.423], [5.16, 7.5, 24.939], [8.663, 2.249, 24.943], [5.16, 3.618, 23.471], [6.912, 4.737, 23.18], [8.661, 3.624, 23.473], [3.804, 2.965, 18.571], [4.713, 1.128, 20.242], [8.83, 3.351, 16.427], [1.663, 7.501, 24.94], [5.162, 8.872, 23.467], [5.135, 3.407, 21.428], [6.894, 9.568, 19.934], [1.663, 5.06, 24.997], [10.04, 4.78, 18.384], [6.906, 2.21, 22.992], [2.575, 6.84, 12.902], [7.15, 5.453, 17.132], [5.097, 6.104, 21.198], [5.678, 3.519, 14.251], [10.612, 7.745, 18.84], [2.16, 1.312, 13.714], [4.447, 0.989, 17.449], [8.219, 9.493, 18.35], [8.763, 3.414, 21.342], [6.803, 5.026, 13.686], [6.783, 9.065, 14.021], [1.142, 9.402, 17.489], [2.228, 4.051, 15.044], [7.944, -0.388, 15.884], [3.1, 8.391, 16.889], [10.018, 8.196, 16.429], [7.693, 0.769, 20.514], [9.245, 4.151, 14.271], [3.76, 3.872, 13.761], [10.196, 3.696, 10.488], [8.364, 8.534, 21.246], [8.672, 6.806, 17.724], [9.427, 8.386, 14.364]]}, "run_times": ["melt and quench of 2 cells with the learned potential PET-MAD, 64 runs (166 atoms): 3,061 to 6,061 s each on 4 vCPUs (AMD EPYC, Intel Xeon).", "r²SCAN relaxation, 127 runs (166 atoms): 162 to 914 s each on 16 vCPUs (AMD EPYC, Intel Xeon).", "HSE06 single point, 4 runs (166 atoms): 492 to 948 s each on 16 vCPUs (AMD EPYC, Intel Xeon)."]}